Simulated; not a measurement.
{"material": "amorphous SiO₂/largely crystalline HfO₂ with an oxide layer of 50% Ba and 50% In", "family": "dipole layers between amorphous silica and largely crystalline hafnia", "design": {"dopant": "In", "codopant": "Ba", "share": 50}, "added_cations_1e14_per_cm2": {"Ba": 3.63, "In": 3.63}, "method": "Learned potentials made this structure. NEP89 quenched the two films, and PET-MAD relaxed them, and then, with every mass set to 25 u, melted the middle of the stack at 5000 K, held it at 3200 K for 4.5 ps, cooled it to 1400 K in 9 ps and then to 100 K, and relaxed it. r²SCAN at 500 eV (PAW, Γ point, dipole correction) then relaxed it for up to 12 steps, towards 0.12 eV/Å. Atoms tagged 0 stayed where the potentials put them, and those tagged 2 moved as one body. The undoped stacks' and crystalline oxides' values were calculated beforehand in the DFT code, with the same PAW files. A threshold shift is the vacuum step of a blank, which is the same stack with a layer of HfO₂, less this stack's.", "check_against_measurements": "This method missed its check: for six elements, differences between mean shifts were 0.32 V off, where 0.25 was allowed and predicting no change gives 0.44. That supports a large change's direction, and not its size. The other quantities are unchecked. No measured shift was compared for Ba. No measured shift was compared for In.", "limits": "There is no silicon channel, gate metal or fixed charge, and the layer was put at the interface by hand. The potentials have no explicit long-range electrostatics. PET-MAD's energies favour large dipoles more than r²SCAN's do, so it probably exaggerates differences between layers. The slab's free faces can set its gap. The melt's height is fixed by an assumed volume for each oxide, which the added thickness mostly repeats.", "note": "This is one small glass. Its step scatters from glass to glass by 0.6 to 1.2 V, depending on the layer, so only the mean of many is a prediction. A state's shares are as the DFT code divides it among the atoms, and another division would give other shares.", "zero_of_the_shifts": "The blank only adds HfO₂ to HfO₂, which should shift nothing, yet its vacuum step lies 0.26 ± 0.05 V from that of the stack with no layer, for an unknown cause. So the zero of these shifts is unsure by about that much, and those from the blank were mostly more negative than the measured ones.", "threshold_shift_of_all_cells_V": {"mean": -0.942, "standard_error": 0.076, "cells": 127, "mean_from_the_stack_with_no_layer": -0.672}, "r2SCAN": {"vacuum_step_hafnia_less_silica_eV": -0.726, "slab_gap_eV": 3.985, "highest_filled_state_shares": {"Si": 0.02, "O": 0.94, "Hf": 0.01, "In": 0.02, "Ba": 0.01}, "lowest_empty_state_shares": {"Si": 0.03, "O": 0.58, "Hf": 0.09, "In": 0.28, "Ba": 0.02}, "threshold_shift_V": -0.801, "largest_force_left_eV_per_angstrom": 2.157, "dopants": {"Ba": {"effective_coordination_number": 6.02, "oxygen_bond_angstrom": 2.715, "share_of_its_oxygens_on_Si": 0.59, "share_of_its_oxygens_on_Hf": 0.44}, "In": {"effective_coordination_number": 4.81, "oxygen_bond_angstrom": 2.126, "share_of_its_oxygens_on_Si": 0.44, "share_of_its_oxygens_on_Hf": 0.56}}, "Si_O_Si_bridges": 42, "oxygens_on_one_Si": 12, "O_O_bonds": 0}, "structure_from_the_learned_potentials": {"cell_angstrom": [10.5, 10.5, 29.0], "elements": "Si Si O O Si O Si O Si Si O O O O O O Si O O Si O O Si O O O O O Si O O O O Si O O Si Si O O Si O Si Si O O Si Si O O O O O O Si O O O O O O O Si O O Si O Si Si O O Si O O O Hf Hf O Hf Hf O Hf Hf O O O O O O Hf O O O O O O O O O Hf Hf O O O Hf Hf O O O Hf O O O O Hf O Hf O O Hf Hf O Hf Hf Hf Hf O O O O O Hf O Hf O O O O O Hf O O O Hf In O Ba In O O In O Ba In O O Ba O Ba O O O", "tags": "101011110001111000100001101100000001100111100011101010011100011000010001112212221112122122111221222121121112122221211122121121211122221121211122111111111111111111", "positions_angstrom": [[0.069, 3.861, 12.11], [3.743, 7.962, 6.184], [3.105, 3.407, 15.229], [6.683, 7.696, 8.078], [2.452, 4.268, 14.035], [1.243, 7.748, 9.563], [3.357, 0.674, 11.909], [2.727, 5.649, 9.277], [7.82, 4.75, 7.237], [2.595, 2.684, 7.513], [5.491, 1.182, 6.35], [9.969, 0.016, 12.858], [4.21, 5.599, 16.778], [5.676, 9.803, 15.06], [6.426, 9.649, 10.142], [7.615, 5.301, 8.755], [2.109, 6.927, 8.493], [10.08, 1.79, 8.349], [6.328, 6.93, 10.486], [6.416, 6.373, 8.963], [4.412, 10.348, 8.312], [3.906, 3.559, 7.832], [4.159, 0.345, 6.776], [6.406, 8.724, 12.621], [4.242, 8.408, 11.046], [9.396, 4.462, 7.073], [1.995, 10.236, 11.686], [4.532, 0.689, 10.76], [6.806, 7.455, 6.467], [1.114, 6.364, 7.361], [6.284, 1.548, 8.846], [2.072, 2.208, 8.949], [2.573, 7.153, 5.331], [4.028, 4.717, 8.953], [5.128, 5.672, 8.3], [0.328, 3.691, 10.448], [10.139, 8.156, 9.616], [6.64, 1.864, 7.281], [7.368, 5.939, 6.211], [1.201, 3.482, 13.3], [5.967, 8.442, 14.212], [0.141, 5.475, 12.142], [9.591, 6.746, 12.225], [9.496, 8.738, 6.539], [3.752, 9.564, 5.883], [1.523, 3.654, 6.84], [0.37, 10.456, 11.52], [0.556, 2.309, 9.585], [4.423, 4.098, 10.375], [0.493, 5.216, 5.144], [8.253, 6.304, 12.887], [6.892, 3.44, 7.004], [9.306, 3.065, 12.771], [9.544, 8.254, 8.1], [1.056, 6.641, 5.769], [9.386, 7.16, 10.614], [0.062, 7.862, 12.952], [10.173, 9.579, 10.349], [3.296, 7.754, 7.748], [2.926, 1.389, 6.622], [8.011, 1.134, 6.883], [7.193, 7.728, 15.046], [4.258, 3.398, 11.846], [10.473, 7.84, 5.586], [5.292, 7.533, 5.851], [9.605, 1.288, 6.855], [10.063, 10.273, 6.474], [5.415, 0.273, 9.493], [0.107, 3.94, 6.136], [7.954, 8.522, 5.996], [10.096, 2.412, 5.747], [5.805, 8.384, 11.095], [1.106, 0.632, 14.788], [3.39, 3.023, 18.554], [1.851, 3.977, 22.04], [8.57, 0.476, 23.421], [4.374, 3.364, 16.801], [4.569, 7.482, 21.846], [3.324, 0.478, 23.431], [5.985, 2.227, 22.321], [9.94, 2.37, 16.486], [0.305, 9.316, 18.228], [10.442, 2.014, 18.278], [9.821, 3.98, 21.835], [9.462, 0.164, 18.902], [9.82, 0.479, 21.839], [4.62, 2.231, 23.797], [9.248, 7.882, 18.706], [4.57, 0.482, 21.843], [0.737, 5.728, 22.321], [7.96, 1.077, 14.73], [4.285, 1.214, 16.587], [6.287, 2.152, 20.222], [9.819, 7.479, 21.836], [1.85, 7.48, 22.041], [6.77, 7.308, 18.103], [9.868, 2.23, 23.795], [7.428, 9.229, 23.845], [7.427, 5.724, 23.85], [6.424, 0.98, 15.976], [5.985, 9.228, 22.323], [9.807, 8.954, 16.338], [1.125, 2.273, 20.174], [2.177, 2.228, 23.856], [7.729, 7.39, 19.928], [7.624, 0.637, 19.612], [0.97, 5.78, 20.217], [2.178, 9.229, 23.856], [2.276, 8.782, 15.368], [3.322, 7.478, 23.433], [7.099, 0.478, 22.029], [4.57, 3.985, 21.845], [1.85, 0.478, 22.043], [1.272, 9.094, 20.085], [0.737, 2.228, 22.325], [6.934, 9.252, 20.213], [5.011, 6.216, 18.544], [6.263, 5.88, 20.249], [9.869, 9.224, 23.796], [8.574, 7.474, 23.422], [7.208, 3.933, 19.673], [7.426, 2.226, 23.844], [8.266, 7.67, 16.689], [2.366, 7.369, 19.814], [0.736, 9.227, 22.324], [10.27, 5.83, 18.38], [7.1, 3.978, 22.031], [2.037, 5.75, 14.518], [5.898, 4.273, 18.242], [0.732, 4.067, 18.271], [7.096, 7.476, 22.037], [3.322, 3.978, 23.432], [9.868, 5.725, 23.792], [8.573, 3.975, 23.42], [8.602, 2.567, 19.166], [9.207, 6.002, 16.689], [4.619, 5.729, 23.807], [1.307, 0.468, 17.848], [2.176, 5.729, 23.852], [2.129, 3.966, 19.751], [3.468, 5.588, 19.71], [4.743, 7.37, 14.202], [4.621, 9.23, 23.802], [5.982, 5.726, 22.328], [3.091, 0.268, 15.185], [1.249, 7.31, 18.093], [7.368, 1.027, 12.224], [0.305, 9.223, 14.492], [8.662, 5.463, 19.547], [0.252, 1.393, 10.848], [3.223, 7.007, 15.631], [3.59, 4.562, 12.84], [2.538, 7.102, 12.119], [9.944, 1.866, 14.5], [3.97, 0.297, 13.322], [6.07, 2.952, 15.848], [3.54, 0.508, 19.271], [5.687, 2.996, 12.402], [6.673, 4.898, 13.958], [3.056, 2.282, 11.828], [6.826, 0.472, 17.85], [3.953, 7.975, 18.784]]}, "structure_after_r2SCAN": {"cell_angstrom": [10.5, 10.5, 29.0], "elements": "Si Si O O Si O Si O Si Si O O O O O O Si O O Si O O Si O O O O O Si O O O O Si O O Si Si O O Si O Si Si O O Si Si O O O O O O Si O O O O O O O Si O O Si O Si Si O O Si O O O Hf Hf O Hf Hf O Hf Hf O O O O O O Hf O O O O O O O O O Hf Hf O O O Hf Hf O O O Hf O O O O Hf O Hf O O Hf Hf O Hf Hf Hf Hf O O O O O Hf O Hf O O O O O Hf O O O Hf In O Ba In O O In O Ba In O O Ba O Ba O O O", "tags": "101011110001111000100001101100000001100111100011101010011100011000010001112212221112122122111221222121121112122221211122121121211122221121211122111111111111111111", "positions_angstrom": [[0.118, 4.167, 11.841], [3.743, 7.962, 6.184], [3.034, 3.32, 14.981], [6.683, 7.696, 8.078], [2.479, 4.411, 13.91], [1.219, 7.692, 9.578], [3.461, 0.775, 11.955], [2.722, 5.636, 9.258], [7.82, 4.75, 7.237], [2.595, 2.684, 7.513], [5.491, 1.182, 6.35], [9.885, -0.122, 12.393], [4.398, 5.679, 16.181], [6.098, 9.789, 14.814], [6.507, 9.619, 9.999], [7.615, 5.301, 8.755], [2.109, 6.927, 8.493], [10.08, 1.79, 8.349], [6.408, 6.878, 10.498], [6.416, 6.373, 8.963], [4.412, 10.348, 8.312], [3.906, 3.559, 7.832], [4.159, 0.345, 6.776], [6.228, 8.646, 12.447], [4.287, 8.365, 10.589], [9.396, 4.462, 7.073], [2.112, 10.428, 11.486], [4.726, 0.687, 10.874], [6.806, 7.455, 6.467], [1.114, 6.364, 7.361], [6.284, 1.548, 8.846], [2.072, 2.208, 8.949], [2.573, 7.153, 5.331], [4.028, 4.717, 8.953], [5.128, 5.672, 8.3], [0.376, 3.909, 10.211], [10.194, 8.314, 9.578], [6.64, 1.864, 7.281], [7.368, 5.939, 6.211], [1.237, 3.782, 13.002], [5.771, 8.462, 14.025], [0.054, 5.774, 11.936], [9.836, 7.18, 12.304], [9.496, 8.738, 6.539], [3.752, 9.564, 5.883], [1.523, 3.654, 6.84], [0.502, 10.591, 11.256], [0.557, 2.44, 9.513], [4.485, 4.165, 10.364], [0.493, 5.216, 5.144], [8.76, 7.061, 13.403], [6.892, 3.44, 7.004], [9.302, 3.422, 12.413], [9.544, 8.254, 8.1], [1.056, 6.641, 5.769], [9.361, 7.658, 10.797], [0.572, 8.106, 12.725], [10.49, 9.848, 9.921], [3.296, 7.754, 7.748], [2.926, 1.389, 6.622], [8.011, 1.134, 6.883], [6.705, 7.333, 14.759], [4.38, 3.494, 11.85], [10.473, 7.84, 5.586], [5.292, 7.533, 5.851], [9.605, 1.288, 6.855], [10.063, 10.273, 6.474], [5.422, 0.248, 9.485], [0.107, 3.94, 6.136], [7.954, 8.522, 5.996], [10.096, 2.412, 5.747], [5.812, 8.38, 10.904], [1.063, 1.049, 14.021], [3.795, 3.189, 18.106], [2.188, 4.182, 21.355], [8.907, 0.68, 22.737], [4.626, 3.572, 16.318], [4.906, 7.686, 21.161], [3.66, 0.683, 22.746], [6.321, 2.432, 21.636], [9.958, 2.758, 16.049], [0.66, 9.47, 17.37], [10.75, 2.237, 17.719], [10.158, 4.185, 21.15], [9.857, 0.336, 18.197], [10.157, 0.683, 21.154], [4.956, 2.436, 23.113], [9.66, 7.966, 17.976], [4.906, 0.686, 21.158], [1.074, 5.933, 21.636], [8.05, 1.303, 14.116], [4.591, 1.385, 16.24], [6.608, 2.335, 19.559], [10.155, 7.684, 21.151], [2.187, 7.684, 21.356], [7.121, 7.508, 17.451], [10.205, 2.435, 23.11], [7.765, 9.434, 23.16], [7.764, 5.928, 23.165], [6.583, 1.121, 15.456], [6.321, 9.433, 21.638], [9.721, 9.215, 15.732], [1.46, 2.471, 19.535], [2.514, 2.433, 23.172], [8.104, 7.584, 19.215], [8.006, 0.817, 18.954], [1.265, 5.993, 19.538], [2.515, 9.433, 23.171], [1.955, 9.309, 15.714], [3.659, 7.683, 22.748], [7.436, 0.682, 21.345], [4.906, 4.19, 21.161], [2.186, 0.683, 21.358], [1.629, 9.276, 19.246], [1.074, 2.432, 21.64], [7.29, 9.437, 19.552], [5.356, 6.396, 17.82], [6.58, 6.088, 19.563], [10.206, 9.429, 23.111], [8.91, 7.679, 22.737], [7.51, 4.114, 19.051], [7.763, 2.43, 23.159], [8.402, 7.759, 15.814], [2.665, 7.504, 19.115], [1.073, 9.432, 21.639], [10.497, 5.937, 17.654], [7.437, 4.183, 21.346], [2.09, 5.865, 14.463], [6.228, 4.471, 17.586], [1.105, 4.245, 17.637], [7.433, 7.68, 21.353], [3.659, 4.182, 22.747], [10.205, 5.93, 23.108], [8.909, 4.18, 22.735], [8.949, 2.739, 18.664], [9.284, 6.038, 16.066], [4.956, 5.933, 23.122], [1.634, 0.81, 17.061], [2.513, 5.933, 23.167], [2.465, 4.187, 19.132], [3.817, 5.808, 19.062], [4.282, 7.891, 14.069], [4.958, 9.435, 23.117], [6.319, 5.93, 21.644], [2.794, 0.927, 15.207], [1.591, 7.293, 17.346], [7.524, 1.187, 11.72], [0.412, 9.554, 14.101], [8.976, 5.617, 18.919], [0.277, 1.626, 10.844], [3.008, 7.381, 15.627], [3.707, 4.672, 12.81], [2.778, 7.084, 11.966], [9.898, 2.238, 14.135], [3.889, 0.413, 13.444], [6.226, 3.132, 15.27], [3.836, 0.664, 18.728], [5.845, 3.13, 12.309], [7.128, 4.958, 13.708], [3.193, 2.379, 11.801], [7.193, 0.62, 17.239], [4.16, 8.094, 17.896]]}, "run_times": ["melt and quench of 2 cells with the learned potential PET-MAD, 64 runs (162 atoms): 2,210 to 11,181 s each on 4 vCPUs (AMD EPYC, Intel Xeon).", "r²SCAN relaxation, 127 runs (162 atoms): 112 to 1,257 s each on 16 vCPUs (AMD EPYC, Intel Xeon).", "HSE06 single point, 4 runs (162 atoms): 539 to 985 s each on 16 vCPUs (AMD EPYC, Intel Xeon)."]}